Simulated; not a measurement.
{"formula": "NdTe3", "space_group": "Cmcm", "property": "plasma frequency and Fermi velocity", "method": {"name": "r²SCAN+rVV10", "program": "Our DFT code and BoltzTraP2 26.3.1", "known_error": "In our tests on 28 metals, its plasma frequencies missed the measured ones by 13% in the median and were mostly too high, most of all in the magnets Fe and FeSn, at 1.7 and 2.6 times the measured."}, "notes": ["BoltzTraP2 interpolated the bands from 440 irreducible k-points. The sums over the Fermi surface are at 300 K, without spin–orbit coupling. The plasma frequency is Drude's, unscreened. All electrons are taken to have one mean free path λ, which isn't calculated. Correlations that make electrons heavier are left out.", "The remaining notes are on the crystal's structure and ground state.", "Nd is calculated as trivalent, with its 4f electrons held in the core, so their moment and levels are left out. Its PAW file is pslibrary's, regenerated with an added f projector that was set by agreement with VASP.", "The ground state's values with spin–orbit coupling are our DFT code's without it, plus the changes that VASP finds in r²SCAN, since our DFT code can't add it with our PAW files that hold 4f electrons in the core."], "structure": {"cell": {"a": 4.336, "b": 26.269, "c": 4.4}, "sites": [["Nd", "4c", 0, 0.169, 0.25], ["Te", "4c", 0, 0.2946, 0.25], ["Te", "4c", 0, 0.5713, 0.25], ["Te", "4c", 0, 0.9285, 0.25]], "relaxed_in": "r²SCAN+rVV10", "starting_structure": "a measured one from the Crystallography Open Database"}, "values": {"plasma_frequency_eV": 5.88, "rms_fermi_velocity_1e5_m_per_s": 14.6, "resistivity_times_mean_free_path_1e-16_ohm_m2": 21.2, "lowest_plasma_frequency_eV": 0.58, "highest_plasma_frequency_eV": 7.28, "resistivity_times_mean_free_path_along_best_axis_1e-16_ohm_m2": 13.9, "resistivity_times_mean_free_path_along_worst_axis_1e-16_ohm_m2": null}, "ground_state": {"method": "r²SCAN+rVV10", "program": "our DFT code", "energy_above_hull_meV_per_atom": 0, "magnetic_order_without_4f_moments": "none"}, "notes_on_the_results": {"notes": ["The plasma frequency is 7.28 eV along c, 7.10 along a and 0.58 along b, with a root mean square of 5.88. On their own k-mesh, these sums have 0.20 states per eV and atom at the Fermi level.", "The resistivity times λ is 13.9 × 10⁻¹⁶ Ω m² along c, 14.5 along a and 1800 along b, with a harmonic mean of 21.2. A product of over 999 isn't given as a value, since it is only rough, and the k-mesh's noise can make it far too low."]}, "run_times": {"this_property": ["Our DFT code, r²SCAN+rVV10 single point with band energies, 5 runs (8 atoms, 243 k-points): from 10 s (bands at 85 k-points) to 19 s (bands at 440 k-points) on 16 vCPUs (AMD EPYC), summing to 64 s.", "BoltzTraP2, band interpolation and Boltzmann transport, 3 runs (8 atoms, 7 bands): from 5 s (85 irreducible k-points) to 7 s (440 irreducible k-points) on 4 vCPUs (AMD EPYC), summing to 18 s.", "Together these used 18 vCPU-minutes."]}}